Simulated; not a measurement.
{"series": "Responses to fields and strains: GaN with 4 X on cation sites, in a cell of 48 formula units, as a film at +3% strain", "what_changes": "the element X", "about": "These values are gathered from the members' own records, and the series may have further members that aren't given here. A pair of members is compared in the methods that have both. The methods disagree on it if two put it in opposite orders, each by more than any stated margin, and it's otherwise too close to tell if one is within that margin. Signs are counted likewise. A percentage is null where the mean size is within the margin. Agreement between methods doesn't show that they're right.", "quantities": [{"quantity": "the wurtzite phase's static permittivity along c", "methods_and_checks": ["DFT, for one domain at 0 K, from structures that the learned potential PET-MAD proposed. Each functional has its own relaxations. Against measurements, the static permittivity of stress-free cells in r²SCAN+rVV10 had errors of +0 to +1% (2 values) in GaN."], "members": [{"member": "Sc", "r²SCAN+rVV10": 11.86, "r²SCAN": 11.9, "PBEsol": 12.62, "LDA": 12.14}, {"member": "B", "r²SCAN+rVV10": 11.13, "r²SCAN": 11.21, "PBEsol": 11.75, "LDA": 11.23}, {"member": "Y", "r²SCAN+rVV10": 12.24, "r²SCAN": 12.31, "PBEsol": 13.11, "LDA": 12.58}, {"member": "Gd", "r²SCAN+rVV10": 12.27, "r²SCAN": 12.34, "PBEsol": 13.13, "LDA": 12.61}, {"member": "La", "r²SCAN+rVV10": 12.81, "r²SCAN": 12.89, "PBEsol": 13.74, "LDA": 13.19}, {"member": "Lu", "r²SCAN+rVV10": 11.9, "r²SCAN": 11.95, "PBEsol": 12.68, "LDA": 12.17}, {"member": "In", "r²SCAN+rVV10": 11.3, "r²SCAN": 11.36, "PBEsol": 12.1, "LDA": 11.53}], "agreement": {"margin": 0.05, "all methods": {"on_each_member's_sign": {"agree": 7, "disagree": 0}, "on_each_pair's_order": {"agree": 19, "disagree": 0, "too_close_to_tell": 2}}, "r²SCAN against r²SCAN+rVV10": {"on_each_member's_sign": {"agree": 7, "disagree": 0}, "on_each_pair's_order": {"agree": 19, "disagree": 0, "too_close_to_tell": 2}, "mean_difference": 0.0643, "mean_absolute_difference_as_percent_of_the_mean_size": 0.5, "mean_absolute_difference_in_changes_between_members_as_percent_of_their_mean_size": 2.6}, "PBEsol against r²SCAN+rVV10": {"on_each_member's_sign": {"agree": 7, "disagree": 0}, "on_each_pair's_order": {"agree": 19, "disagree": 0, "too_close_to_tell": 2}, "mean_difference": 0.803, "mean_absolute_difference_as_percent_of_the_mean_size": 6.7, "mean_absolute_difference_in_changes_between_members_as_percent_of_their_mean_size": 16.7}, "LDA against r²SCAN+rVV10": {"on_each_member's_sign": {"agree": 7, "disagree": 0}, "on_each_pair's_order": {"agree": 19, "disagree": 0, "too_close_to_tell": 2}, "mean_difference": 0.277, "mean_absolute_difference_as_percent_of_the_mean_size": 2.3, "mean_absolute_difference_in_changes_between_members_as_percent_of_their_mean_size": 15.4}}}, {"quantity": "the wurtzite phase's e33, in C/m²", "methods_and_checks": ["DFT, for one domain at 0 K, from structures that the learned potential PET-MAD proposed. Each functional has its own relaxations. This quantity wasn't checked against measurements in GaN."], "members": [{"member": "Sc", "r²SCAN+rVV10": 1.52, "r²SCAN": 1.44, "PBEsol": 1.48, "LDA": 1.56}, {"member": "B", "r²SCAN+rVV10": 1.09, "r²SCAN": 1.03, "PBEsol": 1.07, "LDA": 1.12}, {"member": "Y", "r²SCAN+rVV10": 1.53, "r²SCAN": 1.47, "PBEsol": 1.54, "LDA": 1.6}, {"member": "Gd", "r²SCAN+rVV10": 1.47, "r²SCAN": 1.4, "PBEsol": 1.48, "LDA": 1.54}, {"member": "La", "r²SCAN+rVV10": 1.29, "r²SCAN": 1.22, "PBEsol": 1.3, "LDA": 1.36}, {"member": "Lu", "r²SCAN+rVV10": 1.55, "r²SCAN": 1.48, "PBEsol": 1.53, "LDA": 1.6}, {"member": "In", "r²SCAN+rVV10": 1.22, "r²SCAN": 1.15, "PBEsol": 1.17, "LDA": 1.22}], "agreement": {"margin": 0.015, "all methods": {"on_each_member's_sign": {"agree": 7, "disagree": 0}, "on_each_pair's_order": {"agree": 18, "disagree": 0, "too_close_to_tell": 3}}, "r²SCAN against r²SCAN+rVV10": {"on_each_member's_sign": {"agree": 7, "disagree": 0}, "on_each_pair's_order": {"agree": 19, "disagree": 0, "too_close_to_tell": 2}, "mean_difference": -0.0686, "mean_absolute_difference_as_percent_of_the_mean_size": 5.0, "mean_absolute_difference_in_changes_between_members_as_percent_of_their_mean_size": 3.6}, "PBEsol against r²SCAN+rVV10": {"on_each_member's_sign": {"agree": 7, "disagree": 0}, "on_each_pair's_order": {"agree": 18, "disagree": 0, "too_close_to_tell": 3}, "mean_difference": -0.0143, "mean_absolute_difference_as_percent_of_the_mean_size": 1.7, "mean_absolute_difference_in_changes_between_members_as_percent_of_their_mean_size": 13.9}, "LDA against r²SCAN+rVV10": {"on_each_member's_sign": {"agree": 7, "disagree": 0}, "on_each_pair's_order": {"agree": 19, "disagree": 0, "too_close_to_tell": 2}, "mean_difference": 0.0471, "mean_absolute_difference_as_percent_of_the_mean_size": 3.4, "mean_absolute_difference_in_changes_between_members_as_percent_of_their_mean_size": 14.3}}}, {"quantity": "the wurtzite phase's d33 with its plane clamped, in pm/V", "methods_and_checks": ["DFT, for one domain at 0 K, from structures that the learned potential PET-MAD proposed. Each functional has its own relaxations. This quantity wasn't checked against measurements in GaN."], "members": [{"member": "Sc", "r²SCAN+rVV10": 5.19, "r²SCAN": 4.94, "PBEsol": 5.35, "LDA": 5.3}, {"member": "B", "r²SCAN+rVV10": 3.01, "r²SCAN": 2.86, "PBEsol": 3.12, "LDA": 3.06}, {"member": "Y", "r²SCAN+rVV10": 5.29, "r²SCAN": 5.12, "PBEsol": 5.69, "LDA": 5.53}, {"member": "Gd", "r²SCAN+rVV10": 5.0, "r²SCAN": 4.83, "PBEsol": 5.38, "LDA": 5.24}, {"member": "La", "r²SCAN+rVV10": 4.33, "r²SCAN": 4.16, "PBEsol": 4.68, "LDA": 4.54}, {"member": "Lu", "r²SCAN+rVV10": 5.38, "r²SCAN": 5.16, "PBEsol": 5.62, "LDA": 5.51}, {"member": "In", "r²SCAN+rVV10": 3.79, "r²SCAN": 3.62, "PBEsol": 3.82, "LDA": 3.74}], "agreement": {"margin": 0.05, "all methods": {"on_each_member's_sign": {"agree": 7, "disagree": 0}, "on_each_pair's_order": {"agree": 19, "disagree": 1, "too_close_to_tell": 1}}, "r²SCAN against r²SCAN+rVV10": {"on_each_member's_sign": {"agree": 7, "disagree": 0}, "on_each_pair's_order": {"agree": 20, "disagree": 0, "too_close_to_tell": 1}, "mean_difference": -0.186, "mean_absolute_difference_as_percent_of_the_mean_size": 4.1, "mean_absolute_difference_in_changes_between_members_as_percent_of_their_mean_size": 3.6}, "PBEsol against r²SCAN+rVV10": {"on_each_member's_sign": {"agree": 7, "disagree": 0}, "on_each_pair's_order": {"agree": 19, "disagree": 1, "too_close_to_tell": 1}, "mean_difference": 0.239, "mean_absolute_difference_as_percent_of_the_mean_size": 5.2, "mean_absolute_difference_in_changes_between_members_as_percent_of_their_mean_size": 16.8}, "LDA against r²SCAN+rVV10": {"on_each_member's_sign": {"agree": 7, "disagree": 0}, "on_each_pair's_order": {"agree": 20, "disagree": 0, "too_close_to_tell": 1}, "mean_difference": 0.133, "mean_absolute_difference_as_percent_of_the_mean_size": 3.2, "mean_absolute_difference_in_changes_between_members_as_percent_of_their_mean_size": 12.3}}}, {"quantity": "the wurtzite phase's thickness coupling kt², in %", "methods_and_checks": ["DFT, for one domain at 0 K, from structures that the learned potential PET-MAD proposed. Each functional has its own relaxations. This quantity wasn't checked against measurements in GaN."], "members": [{"member": "Sc", "r²SCAN+rVV10": 7.0, "r²SCAN": 6.3, "PBEsol": 6.6, "LDA": 7.1}, {"member": "B", "r²SCAN+rVV10": 3.2, "r²SCAN": 2.9, "PBEsol": 3.1, "LDA": 3.3}, {"member": "Y", "r²SCAN+rVV10": 7.0, "r²SCAN": 6.5, "PBEsol": 7.0, "LDA": 7.4}, {"member": "Gd", "r²SCAN+rVV10": 6.3, "r²SCAN": 5.8, "PBEsol": 6.4, "LDA": 6.7}, {"member": "La", "r²SCAN+rVV10": 4.7, "r²SCAN": 4.3, "PBEsol": 4.8, "LDA": 5.0}, {"member": "Lu", "r²SCAN+rVV10": 7.3, "r²SCAN": 6.7, "PBEsol": 7.1, "LDA": 7.6}, {"member": "In", "r²SCAN+rVV10": 4.4, "r²SCAN": 4.0, "PBEsol": 4.0, "LDA": 4.3}], "agreement": {"margin": 0.15, "all methods": {"on_each_member's_sign": {"agree": 7, "disagree": 0}, "on_each_pair's_order": {"agree": 19, "disagree": 0, "too_close_to_tell": 2}}, "r²SCAN against r²SCAN+rVV10": {"on_each_member's_sign": {"agree": 7, "disagree": 0}, "on_each_pair's_order": {"agree": 20, "disagree": 0, "too_close_to_tell": 1}, "mean_difference": -0.486, "mean_absolute_difference_as_percent_of_the_mean_size": 8.5, "mean_absolute_difference_in_changes_between_members_as_percent_of_their_mean_size": 8.6}, "PBEsol against r²SCAN+rVV10": {"on_each_member's_sign": {"agree": 7, "disagree": 0}, "on_each_pair's_order": {"agree": 19, "disagree": 0, "too_close_to_tell": 2}, "mean_difference": -0.129, "mean_absolute_difference_as_percent_of_the_mean_size": 3.3, "mean_absolute_difference_in_changes_between_members_as_percent_of_their_mean_size": 13.6}, "LDA against r²SCAN+rVV10": {"on_each_member's_sign": {"agree": 7, "disagree": 0}, "on_each_pair's_order": {"agree": 20, "disagree": 0, "too_close_to_tell": 1}, "mean_difference": 0.214, "mean_absolute_difference_as_percent_of_the_mean_size": 4.3, "mean_absolute_difference_in_changes_between_members_as_percent_of_their_mean_size": 11.6}}}, {"quantity": "the wurtzite phase's C33, in GPa", "methods_and_checks": ["DFT, for one domain at 0 K, from structures that the learned potential PET-MAD proposed. Each functional has its own relaxations. Against measurements, the stiffness of stress-free cells in r²SCAN+rVV10 had errors of −2 to +5% (5 values) in GaN."], "members": [{"member": "Sc", "r²SCAN+rVV10": 292.0, "r²SCAN": 291.0, "PBEsol": 277.0, "LDA": 294.0}, {"member": "B", "r²SCAN+rVV10": 362.0, "r²SCAN": 359.0, "PBEsol": 343.0, "LDA": 367.0}, {"member": "Y", "r²SCAN+rVV10": 289.0, "r²SCAN": 287.0, "PBEsol": 271.0, "LDA": 290.0}, {"member": "Gd", "r²SCAN+rVV10": 293.0, "r²SCAN": 290.0, "PBEsol": 274.0, "LDA": 294.0}, {"member": "La", "r²SCAN+rVV10": 297.0, "r²SCAN": 294.0, "PBEsol": 279.0, "LDA": 299.0}, {"member": "Lu", "r²SCAN+rVV10": 289.0, "r²SCAN": 287.0, "PBEsol": 272.0, "LDA": 290.0}, {"member": "In", "r²SCAN+rVV10": 322.0, "r²SCAN": 319.0, "PBEsol": 305.0, "LDA": 327.0}], "agreement": {"margin": 1.5, "all methods": {"on_each_member's_sign": {"agree": 7, "disagree": 0}, "on_each_pair's_order": {"agree": 19, "disagree": 0, "too_close_to_tell": 2}}, "r²SCAN against r²SCAN+rVV10": {"on_each_member's_sign": {"agree": 7, "disagree": 0}, "on_each_pair's_order": {"agree": 19, "disagree": 0, "too_close_to_tell": 2}, "mean_difference": -2.43, "mean_absolute_difference_as_percent_of_the_mean_size": 0.8, "mean_absolute_difference_in_changes_between_members_as_percent_of_their_mean_size": 3.1}, "PBEsol against r²SCAN+rVV10": {"on_each_member's_sign": {"agree": 7, "disagree": 0}, "on_each_pair's_order": {"agree": 19, "disagree": 0, "too_close_to_tell": 2}, "mean_difference": -17.6, "mean_absolute_difference_as_percent_of_the_mean_size": 5.7, "mean_absolute_difference_in_changes_between_members_as_percent_of_their_mean_size": 5.9}, "LDA against r²SCAN+rVV10": {"on_each_member's_sign": {"agree": 7, "disagree": 0}, "on_each_pair's_order": {"agree": 19, "disagree": 0, "too_close_to_tell": 2}, "mean_difference": 2.43, "mean_absolute_difference_as_percent_of_the_mean_size": 0.8, "mean_absolute_difference_in_changes_between_members_as_percent_of_their_mean_size": 7.2}}}]}